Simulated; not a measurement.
{"formula": "Sc4Pd3Au2", "space_group": "C2/m", "property": "electric field gradients and quadrupole couplings", "method": {"name": "r²SCAN", "program": "our DFT code", "known_error": "These runs use's own PAW data, which differ from the ground state's."}, "notes": ["The gradients are for atoms at rest. Vzz is the tensor's principal value of largest size. A coupling is the size of eQVzz/h, for the isotope's tabulated quadrupole moment Q (Stone, IAEA, INDC(NDS)-0833, 2021). A site's number counts its element's sites in the structure's order.", "Spin–orbit coupling is left out, which can move the gradients at and beside Au. In our tests it moved some heavy elements' by next to nothing, and Bi's in Bi₂Se₃ by over half."], "caution": "Some of these results are doubtful; see the notes after them.", "structure": {"cell": {"a": 8.703, "b": 4.394, "c": 8.622, "beta": 99.49}, "sites": [["Sc", "4i", 0.042, 0, 0.3408], ["Sc", "4i", 0.3497, 0, 0.115], ["Pd", "2a", 0, 0, 0], ["Pd", "4i", 0.3443, 0, 0.4436], ["Au", "4i", 0.3043, 0, 0.782]], "relaxed_in": "r²SCAN", "starting_structure": "a calculated one from the Alexandria database"}, "values": {"sites": {"Sc1": {"Vzz_1e21_V_per_m2": 1.95, "asymmetry": 0.42, "isotope": "45Sc", "quadrupole_coupling_size_MHz": 10.4, "highest_NQR_line_MHz": 2.18}, "Sc2": {"Vzz_1e21_V_per_m2": 1.51, "asymmetry": 0.85, "isotope": "45Sc", "quadrupole_coupling_size_MHz": 8.05, "highest_NQR_line_MHz": 1.59}, "Pd1": {"Vzz_1e21_V_per_m2": 2.93, "asymmetry": 0.99, "isotope": "105Pd", "quadrupole_coupling_size_MHz": 46.7, "highest_NQR_line_MHz": 12.4}, "Pd2": {"Vzz_1e21_V_per_m2": 1.73, "asymmetry": 0.59, "isotope": "105Pd", "quadrupole_coupling_size_MHz": 27.6, "highest_NQR_line_MHz": 7.82}, "Au": {"Vzz_1e21_V_per_m2": -9.4, "asymmetry": 0.15, "Vzz_axis": "at 87° to its shortest bond (to Sc)", "isotope": "197Au", "quadrupole_coupling_size_MHz": 124, "highest_NQR_line_MHz": 62.4}}}, "ground_state": {"method": "r²SCAN", "program": "our DFT code", "energy_above_hull_meV_per_atom": 80, "magnetic_order": "none"}, "notes_on_the_results": {"notes": ["By Löwdin's projections in our DFT code, Au's d orbitals hold 9.58 electrons, and dxy + dx²−y² − (dxz + dyz)/2 − dz² is −0.01, with z along the axis of Vzz. These counts move charge from anions to cations, so they compare only between sites with like neighbours, and to about 0.03 electron. A positive imbalance makes Vzz more positive, but uneven p orbitals, which aren't counted, often outweigh it.", "The gradient at Pd1 and Pd2 is what is left of large parts that cancel. In our repeats of gradients over 0.3 × 10²¹ V/m² that passed our other checks, our DFT code's and VASP's sizes differed by over a quarter at 3 of 36 sites of Pd.", "The gradient at Au is less sure than the known error says. Those of linear gold(I) were 11 to 38% too small, and those of square-planar gold(III) up to 1.9 mm/s off, most of all where the measured one is near zero.", "At Sc1, Sc2, Pd1 and Pd2, a coarser mesh of k-points may change the gradient by up to a quarter, or by 0.04 × 10²¹ V/m² where it is small.", "Where the asymmetry is near 1, Vzz's sign and axis say little."]}, "run_times": {"this_property": ["Our DFT code, r²SCAN single point with electric field gradients (9 atoms, 2,400 k-points): 2.6 min on 16 vCPUs (Intel Xeon).", "Our DFT code, r²SCAN single point with electric field gradients on a coarser k-mesh as a check (9 atoms, 1,152 k-points): 65 s on 4 vCPUs (Intel Xeon).", "Our DFT code, r²SCAN single point (9 atoms, 576 k-points): 14 s on 16 vCPUs (AMD EPYC).", "Together these used 49 vCPU-minutes."]}}